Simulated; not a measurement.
{"step": "C–H + HCl → C–Cl + H₂", "site": "a dangling bond on C, backed by three Si", "place": "0.8 Å into the 4H-SiC from interface 2, the C face, (000-1), of 4H-SiC under SiO₂", "stack": "SiO₂ on the polar faces of 4H-SiC", "series": ["a molecule that takes the H off one passivated site (at H187, a dangling bond on C, backed by three Si) in a stack of SiO₂ on the polar faces of 4H-SiC, by the molecule", "the step X–H + HCl → X–Cl + H₂ (X is the site's own atom), at the dangling bonds in a stack of SiO₂ on the polar faces of 4H-SiC"], "model": "The clean cell has 282 atoms and is 11.1 × 11.1 Å in the plane. It repeats 15 Å of 4H-SiC and 11 Å of amorphous SiO₂, with no vacuum. In the plane the 4H-SiC has r²SCAN's lattice constant (a = 3.078 Å). The film is one small, fully bonded network of about 2.2 g/cm³, which stands in for the glass. Interface 1 has 11 Si–O bonds to the film, with one C adatom on three Si. Interface 2 has eight C–Si and three C–O bonds to the film. The cell is one of 48 networks that were annealed by switching bonds under a model of springs, with eight H atoms on chosen sorts of site. The learned potential PET-MAD relaxed the lowest, and r²SCAN chose among eight for a low energy, a clean gap, a small field in the channel and a usual density. The cell was aged until 47 anneals and pushes with PET-MAD proposed nothing that r²SCAN put 0.01 eV lower. r²SCAN then relaxed its atoms and its period. A real interface has many local structures, and this is only one.", "method": "Plane-wave PAW DFT in our DFT code, with waves that fade out about a cutoff of 510 eV and end at 561, the one k-point (¼, ¼, ¼) and 0.01 eV of Gaussian smearing. A model of springs sketched routes for this step, with its possible partners and the sides from which they meet. A learned potential followed those, and proposed 2 routes. The meta-GGA r²SCAN took a single point at each one's top, and relaxed the ends of each, with all atoms free in a fixed lattice. It ran a climbing-image nudged elastic band of five inner images on 1 of them. The screened hybrid HSE06 then relaxed that route's ends and band again. The values in the double range-separated hybrid HISS are single points on HSE06's structures. The values in r²SCAN+rVV10 and the GGA RPBE are single points on r²SCAN's structures. The periodic images of each stage's fitted dipole are removed by this study's own model of layered dielectrics. Every functional's start, top and end were solved with a search for lower electronic states. This is one step at one site of one model, and another mechanism can be lower. The energies have no vibrations, tunnelling or temperature.", "known_errors": "Against 10 measured activation energies of H₂'s reaction with dangling bonds and of the H's loss, with zero-point terms, HSE06 was 0.35 eV off on average (16% of their size). That missed our marks, but beat predicting no change between like cases. The others' mean misses were: HISS 0.36 eV (17%), r²SCAN 0.39 eV (18%). At the Si and Ge of a channel, its barriers counted from H₂ in the gas were on average 0.33 eV too low (21%), and its energies to free an H atom 0.48 eV too high (18%). Some of the measured barriers count from H₂ dissolved in the oxide, which could move that first error by 0.1 eV (6%) either way. Those are all in Si, SiGe, SiC or SiO₂, and no other material's, passivant's or step's energy was checked. In 162 cases drawn at random, a wider search from another seed found a top over 0.1 eV lower in r²SCAN for 11, by up to 1.05 eV (65% of its barrier). In 124 cases, VASP's r²SCAN barrier on the same structures differed by 0.01 eV on average (0.9%). A site alone was relaxed once from the clean stack's structure, with no search for lower forms. ", "notes": ["In r²SCAN the program warned that an end may lie above its minimum, which would make the barrier from it too low.", "In r²SCAN another route's start, with the reactants placed otherwise, lies 0.07 eV under this one's, so the barrier from there is that much higher.", "In r²SCAN another route's end, with the products placed otherwise, lies 1.10 eV under this one's, so the barrier from there is that much higher."], "conventions": "The reaction energy is the end's less the start's. Each is this route's own local minimum, with the reactants or the products side by side, and their lowest form can lie well under it. Atoms keep their numbers in the clean stack, but for added ones and the site's own H, which follow those, and z runs across the layers. Each near atom is given in one periodic image, so a bond may cross the cell's edge. An IAO charge is an atom's charge in our DFT code's intrinsic atomic orbitals.", "bonds_in_HSE06": {"broken": ["C2–H283", "Cl284–H285"], "formed": ["C2–Cl284", "H283–H285"]}, "barrier_eV": {"HSE06": 6.02, "HISS": 6.39, "r²SCAN": 5.87, "r²SCAN+rVV10": 5.82, "RPBE": 5.72}, "reverse_barrier_eV": {"HSE06": 1.62, "HISS": 1.78, "r²SCAN": 1.38, "r²SCAN+rVV10": 1.38, "RPBE": 1.43}, "reaction_energy_eV": {"HSE06": 4.4, "HISS": 4.62, "r²SCAN": 4.49, "r²SCAN+rVV10": 4.44, "RPBE": 4.29}, "eV over the neutral passivated site alone and HCl in the gas": {"start": {"HSE06": 0.72, "HISS": 0.58, "r²SCAN": 0.46, "r²SCAN+rVV10": 0.14, "RPBE": 1.43}, "top": {"HSE06": 6.74, "HISS": 6.97, "r²SCAN": 6.33, "r²SCAN+rVV10": 5.97, "RPBE": 7.15}, "end": {"HSE06": 5.13, "HISS": 5.19, "r²SCAN": 4.94, "r²SCAN+rVV10": 4.58, "RPBE": 5.72}}, "eV over the neutral passivated site alone and H₂ in the gas": {"start": {"HSE06": -1.49, "HISS": -1.62, "r²SCAN": -1.55, "r²SCAN+rVV10": -1.61, "RPBE": -1.15}, "top": {"HSE06": 4.53, "HISS": 4.78, "r²SCAN": 4.32, "r²SCAN+rVV10": 4.21, "RPBE": 4.57}, "end": {"HSE06": 2.91, "HISS": 3.0, "r²SCAN": 2.94, "r²SCAN+rVV10": 2.83, "RPBE": 3.14}}, "reaction_energy_between_the_separated_parts_eV": {"HSE06": 2.22, "HISS": 2.19, "r²SCAN": 2.01, "r²SCAN+rVV10": 1.75, "RPBE": 2.58}, "agreement_of_the_functionals": {"spread_of_the_barrier": "0.67 eV, or 11% of HSE06's barrier", "all_give_the_reaction_energy_one_sign": true}, "paths": {"HSE06": {"distance_along_it_angstrom": [0.0, 1.17, 2.39, 4.67, 7.85, 10.56, 11.67], "uncorrected_energy_eV": [0.0, 0.06, 0.02, -0.03, 2.02, 6.02, 4.4], "lengths_angstrom": {"C2–H283": [1.1, 1.1, 1.1, 1.1, 1.09, 1.84, 2.17], "C2–Cl284": [5.24, 5.26, 5.18, 5.29, 3.18, 2.47, 1.8], "H283–H285": [5.27, 4.5, 5.32, 3.17, 2.22, 0.93, 0.75], "Cl284–H285": [1.28, 1.28, 1.28, 1.3, 1.3, 1.49, 1.88]}}, "r²SCAN": {"distance_along_it_angstrom": [0.0, 2.04, 3.75, 6.14, 9.37, 11.58, 12.69], "uncorrected_energy_eV": [0.0, 0.01, 0.04, 0.28, 2.41, 5.87, 4.49], "lengths_angstrom": {"C2–H283": [1.1, 1.1, 1.1, 1.1, 1.09, 1.85, 2.19], "C2–Cl284": [5.23, 5.37, 5.38, 4.94, 2.92, 2.51, 1.82], "H283–H285": [5.28, 3.64, 4.29, 3.14, 2.19, 0.93, 0.75], "Cl284–H285": [1.28, 1.29, 1.28, 1.32, 1.3, 1.49, 1.85]}}}, "hydrogen's_vibrations_in_r²SCAN": {"moving_atoms_with_all_others_held": ["H283", "H285"], "harmonic_modes_per_cm": {"start": [271, 506, 929, 956, 2843, 2919], "top": ["1254i", 622, 841, 876, 1210, 2035], "end": [580, 685, 794, 863, 1358, 4101]}, "zero_point_energy_to_add_eV": {"barrier": {"H": -0.176, "D": -0.125}, "reverse_barrier": {"H": -0.173, "D": -0.123}, "reaction_energy": {"H": -0.003, "D": -0.002}}}, "rates": {"about": "Estimates as (kT/h) exp(−barrier/kT), with any zero-point term above, and with no entropy or tunnelling. They are for atoms that already lie as at that end, so the supply of a reactant isn't in them. A barrier under 0.15 eV has none, nor has a path with no top between its ends, or an end that is held or that lies over a dip. The isotope ratio is from the harmonic partition functions of the modes above. An error of 0.1 eV is a factor of 18 at 125 °C, and of 6 at 400 °C.", "forward at 125 °C": {"log10_per_second": {"HSE06": -61.1, "HISS": -65.7, "r²SCAN": -59.2, "r²SCAN+rVV10": -58.5, "RPBE": -57.3}, "spread_in_decades": 8.4, "rate_over_that_with_D_for_every_moving_H": 5.4}, "forward at 400 °C": {"log10_per_second": {"HSE06": -30.6, "HISS": -33.4, "r²SCAN": -29.5, "r²SCAN+rVV10": -29.1, "RPBE": -28.4}, "spread_in_decades": 5.0, "rate_over_that_with_D_for_every_moving_H": 2.8}, "reverse at 125 °C": {"log10_per_second": {"HSE06": -5.4, "HISS": -7.4, "r²SCAN": -2.4, "r²SCAN+rVV10": -2.4, "RPBE": -3.0}, "spread_in_decades": 5.0, "rate_over_that_with_D_for_every_moving_H": 4.9}, "reverse at 400 °C": {"log10_per_second": {"HSE06": 2.3, "HISS": 1.1, "r²SCAN": 4.1, "r²SCAN+rVV10": 4.1, "RPBE": 3.7}, "spread_in_decades": 3.0, "rate_over_that_with_D_for_every_moving_H": 2.8}}, "electrons_in_HSE06": {"gap of 4H-SiC, eV": 3.13, "start": {"iao_charges": {"H283": 0.21, "Cl284": -0.17, "H285": 0.21, "C2": -0.99}, "localised orbitals over the valence edge of 4H-SiC": [{"eV": -1.79, "spin": "both", "filling": 1.0, "largest_shares": {"Cl284": 0.32}}]}, "top": {"iao_charges": {"H283": -0.17, "Cl284": -0.19, "H285": 0.19, "C2": -0.64}, "localised orbitals over the valence edge of 4H-SiC": [{"eV": -0.05, "spin": "both", "filling": 1.0, "largest_shares": {"Cl284": 0.22, "H283": 0.15, "C2": 0.07, "H285": 0.05}}, {"eV": 2.22, "spin": "both", "filling": 0.0, "largest_shares": {"C2": 0.46, "Cl284": 0.14}}]}, "end": {"iao_charges": {"H283": -0.1, "Cl284": 0.07, "H285": 0.14, "C2": -0.8}}}, "ends_in_HSE06": {"start": [{"atom": "H283", "bonds_angstrom": {"C2": 1.096}}, {"atom": "Cl284", "bonds_angstrom": {"H285": 1.28}}, {"atom": "H285", "bonds_angstrom": {"Cl284": 1.28}}, {"atom": "C2", "bonds_angstrom": {"H283": 1.096, "Si17": 1.86, "Si19": 1.876, "Si16": 1.877}, "bond_angles_degrees": [106.1, 108.4, 108.6, 108.8, 112.2, 112.5]}], "end": [{"atom": "H283", "bonds_angstrom": {"H285": 0.747}}, {"atom": "Cl284", "bonds_angstrom": {"C2": 1.804}}, {"atom": "H285", "bonds_angstrom": {"H283": 0.747}}, {"atom": "C2", "bonds_angstrom": {"Cl284": 1.804, "Si17": 1.859, "Si19": 1.871, "Si16": 1.95}, "bond_angles_degrees": [94.5, 99.5, 108.6, 112.5, 117.0, 124.1]}]}, "near_atoms_in_HSE06_angstrom": {"start": {"H285": [1.12, -1.08, -4.29], "H283": [0.12, 0.54, 0.62], "Cl284": [0.59, -1.35, -3.16], "C2": [0.2, 0.54, 1.71], "O266": [1.74, -0.86, -0.56], "O246": [-2.21, -0.43, -0.72], "Si206": [1.05, -2.23, -0.09], "O251": [-0.45, -2.32, -0.65], "Si16": [-0.23, -1.18, 2.34], "Si198": [-1.92, -1.92, -0.14], "Si17": [-1.08, 1.74, 2.33], "C1": [-1.94, -1.73, 1.72], "Si19": [1.94, 1.06, 2.18], "C11": [1.06, -2.37, 1.74], "O260": [-0.49, 1.78, -2.6], "C13": [-2.77, 1.21, 1.74], "O256": [-0.97, 3.21, 0.26], "C7": [2.37, 2.79, 1.45], "Si195": [2.79, 2.71, -0.45], "C3": [-0.72, 3.46, 1.67], "O275": [1.65, 3.02, -1.56], "C31": [-0.22, -1.17, 4.21], "C34": [1.93, 1.06, 4.11], "C32": [-1.07, 1.77, 4.21], "O269": [-0.47, 0.72, -4.98], "Si193": [0.95, 1.34, -5.45], "O239": [2.13, -3.02, -5.04], "O280": [2.01, 0.16, -5.79], "Si197": [3.62, -2.79, -4.41], "O272": [3.97, -1.26, -4.76], "Si217": [1.0, -3.3, -6.19]}, "top, those over 0.1 Å from the start": {"H285": [0.0, 0.0, 0.0], "H283": [-0.09, -0.68, 0.63], "Cl284": [0.14, 1.45, -0.27], "C2": [0.23, 0.5, 2.0], "O266": [1.83, -1.0, -0.74], "O251": [-0.45, -2.44, -0.75], "O260": [-0.4, 1.85, -2.77], "O256": [-1.11, 3.64, 0.33], "O275": [1.83, 3.15, -1.78], "O269": [-0.34, 0.55, -4.97], "Si193": [1.01, 1.27, -5.51], "O239": [2.06, -2.87, -4.91], "O280": [2.11, 0.16, -5.85], "O272": [4.08, -1.27, -4.8], "Si217": [1.03, -3.22, -6.13]}, "end, those over 0.1 Å from the start": {"H285": [-0.2, -0.55, -0.3], "H283": [-0.27, -0.93, 0.34], "Cl284": [0.2, 1.25, 0.07], "C2": [0.24, 0.63, 1.76], "O266": [1.82, -1.06, -0.78], "O246": [-2.29, -0.58, -0.8], "Si206": [1.03, -2.35, -0.2], "O251": [-0.48, -2.66, -0.77], "Si198": [-1.91, -2.06, -0.22], "O256": [-1.1, 3.56, 0.32], "O275": [1.72, 3.1, -1.63], "O269": [-0.34, 0.57, -4.9], "O239": [2.06, -2.88, -4.92], "O280": [2.11, 0.17, -5.81], "O272": [4.08, -1.28, -4.79]}}, "run_times": ["r²SCAN relaxation in our DFT code (282 atoms): 48 s on 16 vCPUs (AMD EPYC).", "r²SCAN single point with a search for lower states in our DFT code, 5 runs (282 to 284 atoms): 100 to 650 s each on 16 vCPUs (AMD EPYC, Intel Xeon).", "sketches of the reaction's routes from a model of springs: 6 s on 2 vCPUs (AMD EPYC).", "searches for saddles and their ends with a learned potential, and not DFT (284 atoms): 51 s on one shared H100.", "r²SCAN single point in our DFT code, 2 runs (284 atoms): 62 to 73 s each on 16 vCPUs (AMD EPYC 9755, Intel Xeon 6975P-C).", "r²SCAN relaxation of a reaction's end in our DFT code, 5 runs (282 to 284 atoms): 94 to 131 s each on 16 vCPUs (AMD EPYC, Intel Xeon).", "r²SCAN elastic band in our DFT code (284 atoms): 1,667 s on 16 vCPUs (AMD EPYC).", "HSE06 relaxation in our DFT code (282 atoms): 221 s on 16 vCPUs (AMD EPYC).", "HSE06 single point with a search for lower states in our DFT code (282 atoms): 29 s on one H200.", "HSE06 relaxation of a reaction's end in our DFT code, 3 runs (282 to 284 atoms): 252 to 573 s each on 16 vCPUs (AMD EPYC 9755, Intel Xeon).", "HSE06 elastic band in our DFT code (284 atoms): 4,700 s on 32 vCPUs (Intel Xeon).", "HSE06 single point with a search for lower states in our DFT code, 3 runs (284 atoms): 507 to 827 s each on 32 vCPUs (AMD EPYC, AMD EPYC 9755, Intel Xeon).", "HSE06 single point with a search for lower states in our DFT code (282 atoms): 31 s on one H100.", "HISS single point with a search for lower states in our DFT code, 3 runs (284 atoms): 791 to 1,068 s each on 32 vCPUs (AMD EPYC, AMD EPYC 9755).", "HISS single point with a search for lower states in our DFT code (282 atoms): 53 s on one H200.", "HISS single point with a search for lower states in our DFT code (282 atoms): 47 s on one H100.", "RPBE single point with a search for lower states in our DFT code, 5 runs (282 to 284 atoms): 63 to 165 s each on 16 vCPUs (AMD EPYC, Intel Xeon).", "r²SCAN+rVV10 single point with a search for lower states in our DFT code, 5 runs (282 to 284 atoms): 80 to 173 s each on 16 vCPUs (AMD EPYC, Intel Xeon).", "r²SCAN displacements of hydrogen in our DFT code, 3 runs (284 atoms): 293 to 809 s each on 16 vCPUs (AMD EPYC, Intel Xeon)."]}